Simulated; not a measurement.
{"formula": "MgZr2Sn", "space_group": "I4/mmm", "property": "Bader charges", "method": {"name": "r²SCAN, with Bader's analysis of the density", "program": "our DFT code", "known_error": "In our tests on over 100 crystals, our DFT code's and VASP's mean charges of an element differed by 0.01 e in the median, and by about 0.3 e at most, in perchlorates, where our DFT code's match a calculation with all the electrons."}, "notes": ["A Bader charge is not an oxidation state: in a salt it's usually smaller, and in an alloy it also counts how the atoms share the space.", "Our own script averages the atoms' charges, and gives any maximum of the density on a bond between two like atoms of a non-metal or metalloid to those atoms.", "Electrons between the atoms, as in an electride, count as an atom's unless the density has a maximum there.", "The values leave out spin–orbit coupling."], "caution": "Some of these results are doubtful; see the notes after them.", "values": {"mean_charges_e": {"Mg": null, "Zr": 0.34, "Sn": -1.94}, "mean_basin_volumes_Å3": {"Mg": 6.5, "Zr": 22.1, "Sn": 34.6}, "electrons_outside_the_atoms_per_formula_unit": null}, "structure": {"cell": {"a": 4.363, "c": 9.109}, "sites": [["Mg", "2a", 0, 0, 0], ["Zr", "4d", 0, 0.5, 0.25], ["Sn", "2b", 0, 0, 0.5]], "relaxed_in": "r²SCAN", "starting_structure": "a calculated one from the Alexandria database"}, "ground_state": {"method": "r²SCAN", "program": "our DFT code", "energy_above_hull_meV_per_atom": 66, "magnetic_order": "none"}, "notes_on_the_results": {"notes": ["The density has maxima away from the nuclei, whose 0.21 electrons per formula unit belong to no atom.", "Some are so faint that a small change of the density could remove them. Mg has +1.47 e with them and about +1.26 without, so its charge is not settled."]}, "run_times": {"this_property": ["Our DFT code, r²SCAN single point with Bader charges (4 atoms, 15×15×15 k-mesh): 24 s on 4 vCPUs (AMD EPYC)."]}}